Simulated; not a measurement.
{"formula": "NpCl3F", "space_group": "C2/m", "property": "electric field gradients and quadrupole couplings", "method": {"name": "r²SCAN+rVV10", "program": "dft", "known_error": "In our tests on 74 crystals, none a known magnet or with a U, 83 quadrupole couplings lay typically 10% from the measured ones, but small ones can be far off, and in four salts with nearly degenerate d orbitals Fe's Mössbauer splittings were mostly 1.6 to 3 times too large."}, "notes": ["The gradients are for atoms at rest. Vzz is the tensor's principal value of largest size. A coupling is the size of eQVzz/h, for the isotope's tabulated quadrupole moment Q (Stone, IAEA, INDC(NDS)-0833, 2021). A site's number counts its element's sites in the structure's order.", "Spin–orbit coupling is left out, which can move the gradients at and beside Np. In our tests it moved some heavy elements' by next to nothing, and Bi's in Bi₂Se₃ by over half.", "The gradients are those of the magnetic state, whose order, uneven filling of the orbitals or slight distortion can give a site a gradient or an asymmetry that the structure's symmetry forbids. Where it makes a site's atoms differ, the largest is given. An NQR line leaves out the hyperfine field of that order, which would split it.", "The remaining notes are on the crystal's structure and ground state.", "A partly filled 5f shell has several states in r²SCAN, and a calculation can end in one that is up to 0.1 eV per atom above the lowest, with another gap and another ranking of the magnetic orders.", "The ground state's moments on neptunium are the spins alone, without the orbital moments that spin–orbit coupling brings. The real moments on neptunium, and their order, may be quite different, or they may vanish.", "r²SCAN puts the filled 5f levels of neptunium too high and the empty ones too low, so the real gap may be much wider than r²SCAN's, as it was by 1.5 to 2 eV in our tests of three dioxides.", "r²SCAN+rVV10 can choose the wrong magnetic order, or give one to a crystal that really has none."], "caution": "Some of these results are doubtful; see the notes after them.", "structure": {"cell": {"a": 10.482, "b": 8.396, "c": 5.484, "beta": 104.71}, "sites": [["Np", "4i", 0.2076, 0, 0.4229], ["Cl", "4i", 0.0836, 0, 0.7942], ["Cl", "8j", 0.1294, 0.3, 0.259], ["F", "4i", 0.3457, 0, 0.2286]], "relaxed_in": "r²SCAN+rVV10", "starting_structure": "a calculated one, made by putting other elements into a structure from the Materials Project or the Crystallography Open Database and relaxing it with the learned potential PET-OMat"}, "values": {"sites": {"Np": {"Vzz_1e21_V_per_m2": null}, "Cl1": {"Vzz_1e21_V_per_m2": -7.01, "asymmetry": 0.56, "Vzz_axis": "along b", "isotope": "35Cl", "quadrupole_coupling_size_MHz": 13.8, "highest_NQR_line_MHz": 7.27}, "Cl2": {"Vzz_1e21_V_per_m2": 6.06, "asymmetry": 0.8, "Vzz_axis": "at 29° to its shortest bond (to Np)", "isotope": "35Cl", "quadrupole_coupling_size_MHz": 12.0, "highest_NQR_line_MHz": 6.6}, "F": {"Vzz_1e21_V_per_m2": 3.57, "asymmetry": 0.33}}}, "ground_state": {"method": "r²SCAN+rVV10", "program": "dft", "energy_above_hull_meV_per_atom": 36, "magnetic_order": "ferromagnetic"}, "notes_on_the_results": {"notes": ["In 10²¹ V/m², Vzz comes out as −26.2 (asymmetry 0.90) at Np. That isn't given as a value, since the f shell may be partly filled, and this calculation can't be relied on for which of its orbitals are filled.", "By Löwdin's projections, Cl1's p orbital along the axis of Vzz holds 1.86 electrons, and the two across it 1.74 each on average; Cl2's p orbital along the axis of Vzz holds 1.68 electrons, and the two across it 1.80 each on average. These counts move charge from anions to cations, so they compare only between sites with like neighbours, and to about 0.03 electron. In our tests an imbalance of under 0.2 electron followed the gradient poorly.", "Where the asymmetry is near 1, Vzz's sign and axis say little.", "The remaining notes are on the crystal's structure and ground state.", "The crystal's relaxation moved far from the starting structure."]}, "run_times": {"this_property": ["r²SCAN+rVV10 single point with electric field gradients (10 atoms, 192 k-points, spin-polarised): 2.0 min on 16 vCPUs (Intel Xeon).", "r²SCAN+rVV10 single point (10 atoms, 192 k-points, spin-polarised): 88 s on 16 vCPUs (Intel Xeon).", "Together these used 55 vCPU-minutes."]}}